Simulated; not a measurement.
{"step": "Hf–O + H₂ → Hf–H + H–O", "site": "one of the stack's own Hf–O bonds", "place": "1.3 Å into the amorphous HfO₂ from interface 1, amorphous HfO₂ under amorphous Al₂O₃", "stack": "amorphous HfO₂ on amorphous Al₂O₃", "series": ["the step X–Y + H₂ → X–H + H–Y (X and Y are the bond's own atoms), at the bonds of one interface in a stack of amorphous HfO₂ on amorphous Al₂O₃, at interface 1, amorphous HfO₂ under amorphous Al₂O₃"], "model": "The clean cell has 250 atoms and is 11.0 × 11.0 Å in the plane. It repeats 12 Å of amorphous HfO₂ and 11 Å of amorphous Al₂O₃, with no vacuum. The periodic stack has 12 Å of amorphous HfO₂ and 11 Å of amorphous Al₂O₃, with two abrupt interfaces and no hydrogen. Both glasses were melted and quenched together, with walls to keep their cations from mixing, on the learned potential NEP89, and then annealed on the learned potential PET-MAD, while a restraint kept the layers from polarising along the normal. This one was chosen from 8 that r²SCAN relaxed, by their energies, gaps, built-in fields and odd coordinations. r²SCAN aged it by keeping whichever of 210 local disturbances lowered it, and relaxed its atoms and its period at a fixed area. It is one model of many possible local structures.", "method": "Plane-wave PAW DFT in our DFT code, with waves that fade out about a cutoff of 510 eV and end at 561, the one k-point (¼, ¼, ¼) and 0.01 eV of Gaussian smearing. A model of springs sketched routes for this step, with its possible partners and the sides from which they meet. PET-MAD and another learned potential followed those, and proposed 2 routes. The meta-GGA r²SCAN took a single point at each one's top, and relaxed the ends of each, with all atoms free in a fixed lattice. It ran a climbing-image nudged elastic band of five inner images on 1 of them. The screened hybrid HSE06 then relaxed that route's ends and band again. The values in the double range-separated hybrid HISS are single points on HSE06's structures. The values in r²SCAN+rVV10 and the GGA RPBE are single points on r²SCAN's structures. The periodic images of each stage's fitted dipole are removed by this study's own model of layered dielectrics. Every functional's start, top and end were solved with a search for lower electronic states. This is one step at one site of one model, and another mechanism can be lower. The energies have no vibrations, tunnelling or temperature.", "known_errors": "Against 10 measured activation energies of H₂'s reaction with dangling bonds and of the H's loss, with zero-point terms, HSE06 was 0.35 eV off on average (16% of their size). That missed our marks, but beat predicting no change between like cases. The others' mean misses were: HISS 0.36 eV (17%), r²SCAN 0.39 eV (18%). At the Si and Ge of a channel, its barriers counted from H₂ in the gas were on average 0.33 eV too low (21%), and its energies to free an H atom 0.48 eV too high (18%). Some of the measured barriers count from H₂ dissolved in the oxide, which could move that first error by 0.1 eV (6%) either way. Those are all in Si, SiGe, SiC or SiO₂, and no other material's, passivant's or step's energy was checked. In 162 cases drawn at random, a wider search from another seed found a top over 0.1 eV lower in r²SCAN for 11, by up to 1.05 eV (65% of its barrier). In 124 cases, VASP's r²SCAN barrier on the same structures differed by 0.01 eV on average (0.9%).", "notes": ["In HSE06 and r²SCAN no part of the molecule ends on the bond's own Hf39."], "conventions": "The reaction energy is the end's less the start's. Each is this route's own local minimum, with the reactants or the products side by side, and their lowest form can lie well under it. Atoms keep their numbers in the clean stack, but for added ones and the site's own H, which follow those, and z runs across the layers. Each near atom is given in one periodic image, so a bond may cross the cell's edge. An IAO charge is an atom's charge in our DFT code's intrinsic atomic orbitals.", "bonds_in_HSE06": {"broken": ["Hf2–O50", "Hf8–O82", "Hf17–O81", "Hf39–O83", "Hf39–H252", "H251–H252"], "formed": ["Hf8–O90", "Hf9–H251", "Hf19–H251", "Hf21–O250", "O83–H252"]}, "barrier_eV": {"HSE06": 0.13, "HISS": 0.15, "r²SCAN": 0.13, "r²SCAN+rVV10": 0.12, "RPBE": 0.15}, "reverse_barrier_eV": {"HSE06": 0.87, "HISS": 0.97, "r²SCAN": 0.76, "r²SCAN+rVV10": 0.76, "RPBE": 0.69}, "reaction_energy_eV": {"HSE06": -0.75, "HISS": -0.82, "r²SCAN": -0.63, "r²SCAN+rVV10": -0.64, "RPBE": -0.55}, "eV over the neutral site alone and H₂ in the gas": {"start": {"HSE06": 1.32, "HISS": 1.28, "r²SCAN": 1.23, "r²SCAN+rVV10": 1.1, "RPBE": 1.66}, "top": {"HSE06": 1.45, "HISS": 1.44, "r²SCAN": 1.36, "r²SCAN+rVV10": 1.22, "RPBE": 1.81}, "end": {"HSE06": 0.57, "HISS": 0.46, "r²SCAN": 0.6, "r²SCAN+rVV10": 0.46, "RPBE": 1.11}}, "agreement_of_the_functionals": {"spread_of_the_barrier": "0.03 eV, or 23% of HSE06's barrier", "all_give_the_reaction_energy_one_sign": true}, "paths": {"HSE06": {"distance_along_it_angstrom": [0.0, 0.64, 1.44, 2.01, 2.72, 3.36, 3.94], "uncorrected_energy_eV": [0.0, 0.02, 0.02, 0.0, 0.13, -0.53, -0.75], "lengths_angstrom": {"Hf2–O50": [2.61, 2.72, 2.9, 2.99, 2.98, 3.0, 3.04], "Hf8–O82": [2.29, 2.57, 2.75, 2.84, 2.83, 2.84, 2.87], "Hf8–O90": [3.02, 2.44, 2.31, 2.28, 2.27, 2.27, 2.25], "Hf9–H251": [2.52, 2.5, 2.41, 2.37, 2.37, 2.13, 2.06], "Hf17–O81": [2.58, 2.59, 2.77, 2.89, 2.9, 2.91, 2.94], "Hf19–H251": [2.55, 2.52, 2.35, 2.26, 2.12, 2.03, 2.0], "Hf21–O250": [3.04, 3.03, 2.93, 2.87, 2.72, 2.62, 2.52], "Hf39–O83": [2.35, 2.4, 2.85, 3.14, 3.19, 3.22, 3.22], "Hf39–H251": [2.36, 2.37, 2.49, 2.63, 2.78, 2.86, 2.99], "Hf39–H252": [2.27, 2.29, 2.46, 2.64, 2.71, 2.7, 2.65], "O83–H252": [1.93, 1.93, 1.87, 1.86, 1.34, 0.97, 0.97], "H251–H252": [0.76, 0.76, 0.76, 0.76, 0.9, 1.6, 2.06]}}, "r²SCAN": {"distance_along_it_angstrom": [0.0, 0.54, 1.14, 1.68, 2.44, 3.07, 3.65], "uncorrected_energy_eV": [0.0, 0.02, 0.01, 0.0, 0.13, -0.41, -0.63], "lengths_angstrom": {"Hf2–O50": [2.62, 2.73, 2.87, 2.97, 2.97, 2.99, 3.04], "Hf8–O82": [2.3, 2.45, 2.66, 2.78, 2.78, 2.79, 2.83], "Hf8–O90": [2.99, 2.64, 2.37, 2.3, 2.29, 2.28, 2.27], "Hf9–H251": [2.55, 2.48, 2.44, 2.38, 2.37, 2.13, 2.07], "Hf17–O81": [2.55, 2.62, 2.72, 2.83, 2.85, 2.85, 2.88], "Hf19–H251": [2.58, 2.47, 2.36, 2.27, 2.11, 2.03, 2.0], "Hf21–O250": [3.04, 2.99, 2.93, 2.86, 2.69, 2.59, 2.51], "Hf39–O83": [2.37, 2.57, 2.9, 3.13, 3.2, 3.23, 3.22], "Hf39–H251": [2.34, 2.39, 2.46, 2.6, 2.78, 2.87, 2.97], "Hf39–H252": [2.25, 2.32, 2.44, 2.61, 2.71, 2.7, 2.66], "O83–H252": [1.96, 1.92, 1.92, 1.86, 1.33, 0.98, 0.98], "H251–H252": [0.76, 0.76, 0.76, 0.76, 0.91, 1.6, 2.07]}}}, "hydrogen's_vibrations_in_r²SCAN": {"moving_atoms_with_all_others_held": ["H251", "H252"], "harmonic_modes_per_cm": {"start": [374, 712, 826, 935, 1063, 4100], "top": ["568i", 617, 1053, 1231, 1647, 2186], "end": [854, 875, 991, 1279, 1361, 3360], "H₂ in the gas": [4437]}, "zero_point_energy_to_add_eV": {"barrier": {"H": -0.079, "D": -0.056}, "top_over_H₂_in_the_gas": {"H": 0.14, "D": 0.1}, "reverse_barrier": {"H": -0.123, "D": -0.087}, "reaction_energy": {"H": 0.044, "D": 0.031}}}, "rates": {"about": "Estimates as (kT/h) exp(−barrier/kT), with any zero-point term above, and with no entropy or tunnelling. They are for atoms that already lie as at that end, so the supply of a reactant isn't in them. A barrier under 0.15 eV has none, nor has a path with no top between its ends, or an end that is held or that lies over a dip. The isotope ratio is from the harmonic partition functions of the modes above. An error of 0.1 eV is a factor of 18 at 125 °C, and of 6 at 400 °C.", "reverse at 125 °C": {"log10_per_second": {"HSE06": 3.5, "HISS": 2.2, "r²SCAN": 4.9, "r²SCAN+rVV10": 4.9, "RPBE": 5.7}, "spread_in_decades": 3.5, "rate_over_that_with_D_for_every_moving_H": 3.0}, "reverse at 400 °C": {"log10_per_second": {"HSE06": 7.6, "HISS": 6.8, "r²SCAN": 8.4, "r²SCAN+rVV10": 8.4, "RPBE": 8.9}, "spread_in_decades": 2.1, "rate_over_that_with_D_for_every_moving_H": 2.1}}, "electrons_in_HSE06": {"gap of amorphous HfO₂, eV": 5.55, "start": {"iao_charges": {"H251": 0.03, "H252": 0.07, "Hf39": 1.55, "O83": -0.79}}, "top": {"iao_charges": {"H251": -0.17, "H252": 0.21, "Hf39": 1.57, "O83": -0.78}, "localised orbitals over the valence edge of amorphous HfO₂": [{"eV": -0.03, "spin": "both", "filling": 1.0, "largest_shares": {"O215": 0.12, "O50": 0.11, "O83": 0.11, "H251": 0.07}}]}, "end": {"iao_charges": {"H251": -0.3, "H252": 0.36, "Hf39": 1.56, "O83": -0.74}, "localised orbitals over the valence edge of amorphous HfO₂": [{"eV": 0.14, "spin": "both", "filling": 1.0, "largest_shares": {"H251": 0.37, "O250": 0.1, "O106": 0.09}}]}}, "ends_in_HSE06": {"start": [{"atom": "H251", "bonds_angstrom": {"H252": 0.758}}, {"atom": "H252", "bonds_angstrom": {"H251": 0.758, "Hf39": 2.271, "Hf19": 2.379}, "bond_angles_degrees": [87.3, 94.3, 95.9]}, {"atom": "Hf39", "bonds_angstrom": {"O74": 2.023, "O197": 2.056, "O192": 2.12, "O94": 2.123, "O110": 2.177, "H252": 2.271, "O83": 2.348, "O178": 2.402}}, {"atom": "O83", "bonds_angstrom": {"Hf19": 2.043, "Hf13": 2.045, "Hf39": 2.348}, "bond_angles_degrees": [99.9, 103.5, 109.4]}], "end": [{"atom": "H251", "bonds_angstrom": {"Hf19": 2.0, "Hf9": 2.062}, "bond_angles_degrees": [100.9]}, {"atom": "H252", "bonds_angstrom": {"O83": 0.972}}, {"atom": "Hf39", "bonds_angstrom": {"O197": 1.981, "O192": 2.049, "O94": 2.063, "O74": 2.087, "O110": 2.09, "O178": 2.342}}, {"atom": "O83", "bonds_angstrom": {"H252": 0.972, "Hf19": 2.151, "Hf13": 2.182}, "bond_angles_degrees": [105.0, 108.9, 115.8]}]}, "near_atoms_in_HSE06_angstrom": {"start": {"H252": [0.33, -0.82, 0.03], "H251": [0.77, -1.4, -0.19], "O83": [0.56, 1.08, 0.25], "Hf19": [1.13, 0.65, -1.66], "O94": [-0.05, -0.89, 2.08], "O250": [-0.56, -0.35, -2.26], "O192": [2.77, -0.27, -0.38], "Hf39": [1.92, -0.31, 1.56], "O64": [-2.4, -1.21, 0.66], "Hf22": [-2.7, 0.73, 1.14], "O41": [-2.3, 1.2, -0.81], "Hf24": [-1.04, -2.58, 1.33], "O74": [1.88, 1.55, 2.37], "O106": [-0.08, -3.19, -0.49], "Hf9": [-0.38, -2.36, -2.22], "O72": [1.61, -1.55, -2.31], "Hf13": [1.3, 2.91, 0.79], "O216": [1.79, 2.65, -1.33], "O244": [-1.83, 0.93, 2.96], "Al132": [-0.17, 0.17, 3.59], "O82": [-2.67, 2.83, 1.05], "Hf23": [3.38, -2.22, -1.4], "O85": [2.63, -3.41, 0.15], "O178": [1.55, -0.41, 3.93], "O197": [2.7, -2.03, 2.36], "O110": [3.99, 0.3, 1.86], "Al156": [3.58, 2.03, 2.49], "Hf21": [0.1, 1.35, -4.69], "Hf8": [-3.41, 2.88, -1.12], "Hf17": [4.2, -3.29, 1.58], "O81": [4.84, -1.68, 3.5], "Hf2": [-3.74, -5.04, 1.16], "O50": [4.85, -4.85, 0.16], "O90": [-4.47, 4.71, -3.27]}, "top, those over 0.1 Å from the start": {"H252": [0.0, 0.0, 0.0], "H251": [0.17, -0.8, -0.38], "O83": [0.06, 1.34, 0.09], "Hf19": [1.0, 0.65, -1.68], "O94": [0.11, -0.93, 2.01], "O250": [-0.63, -0.29, -2.57], "O192": [2.65, -0.28, -0.35], "Hf39": [2.1, -0.6, 1.6], "Hf22": [-2.67, 0.91, 0.99], "O41": [-2.49, 1.35, -0.99], "O74": [1.8, 1.37, 2.14], "O106": [-0.01, -3.09, -0.43], "Hf9": [-0.39, -2.27, -2.16], "O244": [-1.68, 0.95, 2.84], "Al132": [0.0, 0.24, 3.47], "O82": [-2.71, 2.92, 1.18], "O178": [1.71, -0.4, 3.91], "O197": [2.86, -2.19, 2.51], "Al156": [3.5, 1.93, 2.48], "Hf21": [0.01, 1.31, -4.68], "Hf8": [-3.66, 3.0, -1.49], "Hf17": [4.24, -3.45, 1.51], "O81": [4.94, -1.57, 3.61], "Hf2": [-3.58, -5.13, 1.15], "O50": [4.64, -4.93, 0.08], "O90": [-4.43, 4.42, -3.08]}, "end, those over 0.1 Å from the start": {"H252": [-0.07, 0.6, 0.76], "H251": [0.13, -0.92, -0.62], "O83": [0.04, 1.33, 0.13], "Hf19": [0.96, 0.57, -1.66], "O94": [0.1, -0.83, 1.91], "O250": [-0.61, -0.28, -2.75], "O192": [2.65, -0.28, -0.36], "Hf39": [2.13, -0.63, 1.59], "Hf22": [-2.79, 0.94, 0.96], "O41": [-2.47, 1.36, -1.01], "Hf24": [-1.0, -2.5, 1.25], "O74": [1.79, 1.37, 2.09], "Hf9": [-0.37, -2.23, -2.13], "O216": [1.76, 2.56, -1.26], "O244": [-1.72, 0.97, 2.79], "Al132": [-0.01, 0.27, 3.44], "O82": [-2.71, 2.95, 1.18], "O85": [2.58, -3.31, 0.17], "O178": [1.7, -0.41, 3.88], "O197": [2.85, -2.23, 2.52], "Al156": [3.49, 1.92, 2.49], "Hf21": [0.0, 1.28, -4.63], "Hf8": [-3.67, 3.0, -1.53], "Hf17": [4.23, -3.47, 1.49], "O81": [4.93, -1.58, 3.62], "Hf2": [-3.56, -5.14, 1.15], "O50": [4.61, -4.96, 0.07], "O90": [-4.44, 4.43, -3.1]}}, "run_times": ["r²SCAN relaxation in our DFT code (250 atoms): 68 s on 16 vCPUs (AMD EPYC).", "r²SCAN single point with a search for lower states in our DFT code, 4 runs (250 to 252 atoms): 233 to 906 s each on 16 vCPUs (AMD EPYC, Intel Xeon).", "sketches of the reaction's routes from a model of springs: 3 s on 2 vCPUs (AMD EPYC).", "searches for saddles and their ends with a learned potential, and not DFT (252 atoms): 26 s on one shared H100.", "r²SCAN single point in our DFT code, 2 runs (252 atoms): 44 to 67 s each on 16 vCPUs (AMD EPYC).", "r²SCAN relaxation of a reaction's end in our DFT code, 4 runs (252 atoms): 123 to 155 s each on 16 vCPUs (AMD EPYC).", "search of the reaction's routes with the learned potential PET-MAD (252 atoms): 437 s on 16 vCPUs (Intel Xeon).", "r²SCAN elastic band in our DFT code (252 atoms): 1,158 s on 16 vCPUs (AMD EPYC).", "HSE06 relaxation in our DFT code (250 atoms): 497 s on 16 vCPUs (AMD EPYC).", "HSE06 single point with a search for lower states in our DFT code (250 atoms): 50 s on one H200.", "HSE06 relaxation of a reaction's end in our DFT code, 2 runs (252 atoms): 498 to 781 s each on 16 vCPUs (AMD EPYC, Intel Xeon 6975P-C).", "HSE06 elastic band in our DFT code (252 atoms): 5,677 s on 32 vCPUs (Intel Xeon).", "HSE06 single point with a search for lower states in our DFT code, 3 runs (252 atoms): 49 to 50 s each on one H100.", "HISS single point with a search for lower states in our DFT code, 3 runs (252 atoms): 65 to 67 s each on one H100.", "HISS single point with a search for lower states in our DFT code (250 atoms): 88 s on one H200.", "RPBE single point with a search for lower states in our DFT code, 4 runs (250 to 252 atoms): 101 to 139 s each on 16 vCPUs (AMD EPYC).", "r²SCAN+rVV10 single point with a search for lower states in our DFT code, 4 runs (250 to 252 atoms): 138 to 483 s each on 16 vCPUs (AMD EPYC, Intel Xeon).", "r²SCAN displacements of hydrogen in our DFT code, 3 runs (252 atoms): 418 to 1,631 s each on 16 vCPUs (AMD EPYC, Intel Xeon)."]}